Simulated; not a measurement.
{"formula": "Ca2Au3Ga4Sn", "space_group": "P-4m2", "property": "optical response and colour of a metal", "method": {"name": "r²SCAN", "program": "dft", "known_error": "In our tests on 21 metals, its reflectance near 633 nm missed the measured one by 4 percentage points in the median, but by 19 to 28 in copper, TiN and AuAl₂, and in an earlier test by 38 in VN."}, "notes": ["The spectrum is that of independent particles, without local fields or spin–orbit coupling. The free electrons' damping isn't calculated, but taken as 0.1 eV. The transitions between bands are smeared by 0.1 eV, and their lifetimes, which would smooth peaks and dips, are left out.", "A reflectance is a flat surface's at normal incidence, and the colour is that of its mirror reflection in daylight. They and ε are means over polarisations. The film is free-standing and has that mean ε, and the sunlight is AM1.5G. The sphere is far smaller than the wavelength, and a value for a range is a mean over photon energy. The dip is the lowest clear local minimum from 390 to 750 nm, and its place is only rough.", "r²SCAN puts the filled d bands of Au too high, so any transitions from them begin too low, in a true metal by some tenths of an eV.", "The lowest plasmon is taken as the first energy at which ε₁ rises through zero with an ε₂ under 2, or under 5 if that zero is sharp. The strongest peak of energy loss can lie far higher. Over 8 eV ε₁ often grazes zero, so the plasmon can be many eV wide, and another zero could have counted. Its energy hasn't been tested against measurement."], "structure": {"cell": {"a": 4.301, "c": 11.286}, "sites": [["Ca", "2g", 0, 0.5, 0.2593], ["Au", "1a", 0, 0, 0], ["Au", "2g", 0, 0.5, 0.6307], ["Ga", "1c", 0.5, 0.5, 0.5], ["Ga", "1d", 0, 0, 0.5], ["Ga", "2g", 0, 0.5, 0.8508], ["Sn", "1b", 0.5, 0.5, 0]], "relaxed_in": "r²SCAN", "starting_structure": "a calculated one from the Alexandria database"}, "values": {"unscreened_plasma_energy_of_free_electrons_eV": 5.38, "least_unscreened_plasma_energy_over_polarisations_eV": 4.44, "polarisation_of_plasmon_and_onset": "across c", "lowest_plasmon_eV": 12.6, "interband_onset_eV": null, "reflectance_percent": {"450 nm": 54, "550 nm": 58, "633 nm": 55, "650 nm": 55}, "permittivity_at_633_nm": {"ε1": -3.0, "ε2": 20}, "dip_in_reflectance": {"wavelength_nm": 700, "reflectance_percent": 53}, "interband_ε2": {"0.5 eV": 79, "0.75 eV": 53, "1 eV": 27, "1.25 eV": 16, "1.5 eV": 15, "2 eV": 19, "3 eV": 13, "5 eV": 5.2}, "plasmonic_quality_−ε1/ε2_at_633_nm": 0.15, "colour_CIELAB": {"L*": 80, "a*": -3, "b*": 3, "C*": 4}, "sunlight_absorbed_by_an_opaque_piece_percent": 35, "daylight_through_a_10_nm_film_percent": 24, "width_of_hyperbolic_range_eV": 0.0, "absorption_of_a_small_sphere_in_water_um2_per_um3": {"400 to 700 nm": 17, "700 to 1350 nm": 6.3}, "mean_interband_ε2_from_800_to_2500_nm": 35}, "ground_state": {"method": "r²SCAN", "program": "dft", "energy_above_hull_meV_per_atom": 24, "magnetic_order": "none"}, "notes_on_the_results": {"notes": ["The free electrons' plasma energy is 5.38 eV (5.8 across c and 4.4 along c). The plasmon is given for light polarised across c, where the crystal conducts best. With the transitions between bands, the lowest plasmon lies at 12.60 eV, where that polarisation's ε₁ rises through zero and ε₂, with the free electrons' part, is 0.88.", "Up to 8 eV, the mean ε₂ of the transitions between bands has a local peak of 19 at 2.0 eV. For light polarised across c, the ε₂ of the transitions between bands is already over 1 at 0.3 eV, the lowest energy that is looked at, so no onset is given. A clear window, in which it stays under 1 just above the plasmon, is looked for only where the plasmon lies under 5 eV.", "At 633 nm, by axis, ε is −4.6 + 23i across c and 0.25 + 13i along c. Depending on the polarisation, it reflects 60% across c and 46% along c, a contrast of 14 points.", "The absorption of a small sphere of it in water has no strong, clear peak between 0.5 and 5 eV, but rises to 99 μm² per μm³ by 5 eV. The sphere's plasmon needs ε₁ near −3.5 and a small ε₂.", "From 1.95 eV to 2.36 eV, ε₁ is negative for one polarisation and positive for another. But to count as hyperbolic it has to be larger in size than ε₂ in both, and no such range is 0.05 eV wide. Within that stretch it comes nearest at 2.08 eV, where ε is −6.3 + 22i across c and 1.5 + 15i along c."]}, "run_times": {"this_property": ["r²SCAN single point with independent-particle optics (10 atoms, 294 k-points, 147-point k-mesh for the optics, 144 bands, k·p interpolation between the k-points): 72 s on 4 vCPUs (AMD EPYC)."]}}